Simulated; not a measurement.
{"formula": "CuAu2F6", "space_group": "C2/c", "property": "electric field gradients and quadrupole couplings", "method": {"name": "r²SCAN", "program": "dft", "known_error": "These runs use the DFT code's usual PAW data, as the ground state did."}, "notes": ["The gradients are for atoms at rest. Vzz is the tensor's principal value of largest size. A coupling is the size of eQVzz/h, for the isotope's tabulated quadrupole moment Q (Stone, IAEA, INDC(NDS)-0833, 2021). A site's number counts its element's sites in the structure's order.", "Spin–orbit coupling is left out, which can move the gradients at and beside Au. In our tests it moved some heavy elements' by next to nothing, and Bi's in Bi₂Se₃ by over half.", "The gradients are those of the magnetic state, whose order, uneven filling of the orbitals or slight distortion can give a site a gradient or an asymmetry that the structure's symmetry forbids. Where it makes a site's atoms differ, the largest is given. An NQR line leaves out the hyperfine field of that order, which would split it.", "The remaining notes are on the crystal's structure and ground state.", "r²SCAN can choose the wrong magnetic order, or give one to a crystal that really has none."], "caution": "The crystal's structure or ground state is in some doubt; see the notes after the results.", "structure": {"cell": {"a": 9.628, "b": 10.888, "c": 5.513, "beta": 114.1}, "sites": [["Cu", "4e", 0, 0.071, 0.25], ["Au", "8f", 0.1371, 0.3906, 0.2782], ["F", "8f", 0.1144, 0.0705, 0.6222], ["F", "8f", 0.1356, 0.2118, 0.2289], ["F", "8f", 0.1469, 0.4335, 0.8212]], "relaxed_in": "r²SCAN", "starting_structure": "a calculated one from the Alexandria database"}, "values": {"sites": {"Cu": {"Vzz_1e21_V_per_m2": 23.2, "asymmetry": 0.16, "isotope": "63Cu", "quadrupole_coupling_size_MHz": 124, "highest_NQR_line_MHz": 62.1}, "Au": {"Vzz_1e21_V_per_m2": -25.2, "asymmetry": 0.76, "Vzz_axis": "at 90° to its shortest bond (to F)", "isotope": "197Au", "quadrupole_coupling_size_MHz": 334, "highest_NQR_line_MHz": 182}, "F1": {"Vzz_1e21_V_per_m2": -11.3, "asymmetry": 0.28}, "F2": {"Vzz_1e21_V_per_m2": 20.2, "asymmetry": 0.14}, "F3": {"Vzz_1e21_V_per_m2": 22.8, "asymmetry": 0.24}}}, "ground_state": {"method": "r²SCAN", "program": "dft", "energy_above_hull_meV_per_atom": 76, "magnetic_order": "antiferromagnetic"}, "notes_on_the_results": {"notes": ["By Löwdin's projections in the DFT code, Au's d orbitals hold 9.15 electrons, and dxy + dx²−y² − (dxz + dyz)/2 − dz² is −0.66, with z along the axis of Vzz. These counts move charge from anions to cations, so they compare only between sites with like neighbours, and to about 0.03 electron. A positive imbalance makes Vzz more positive, but uneven p orbitals, which aren't counted, often outweigh it.", "The gradient at Au is less sure than the known error says. Those of linear gold(I) were 11 to 38% too small, and those of square-planar gold(III) up to 1.9 mm/s off, most of all where the measured one is near zero.", "The remaining notes are on the crystal's structure and ground state.", "Without a U, the gap in r²SCAN of a compound with moments on an open d shell can be several times too narrow."]}, "run_times": {"this_property": ["r²SCAN single point with electric field gradients (18 atoms, 168 k-points, spin-polarised): 4.4 min on 4 vCPUs (Intel Xeon).", "r²SCAN single point (18 atoms, 168 k-points, spin-polarised): 63 s on 16 vCPUs (AMD EPYC).", "Together these used 34 vCPU-minutes."]}}